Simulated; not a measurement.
{"material": "amorphous Si₆₈Mg₃₂ oxide", "family": "silicate glasses and oxynitrides", "design": {"base": "Si", "second": "Mg", "second_percent": 32, "third": null, "third_percent": 0, "fourth": null, "fourth_percent": 0, "nitrogen": 0}, "nominal_atomic_percent": {"Mg": 11.94, "O": 62.69, "Si": 25.37}, "method": "One cell of this glass, which learned potentials quenched from the melt and DFT then relaxed. One cell's values scatter about the glass's. Springs kept the hot anions from pairing. So fast a quench leaves more disorder than a real glass has, and the composition may really crystallise or unmix. VASP then calculated the cells in r²SCAN+rVV10 at one k-point, without spin. A cell counts as relaxed if no force is over 0.15 eV/Å. A learned potential proposes how the ions follow a strain or a field, and directions in which it slides are pinned. That can leave one cell's modulus a fifth too high. The moduli are Voigt's averages, an upper bound. Neighbours are counted within 1.32 times the cation's usual distance to its three nearest anions, and their means are over the cations. The mean bond length averages each kind of bond's median. The formation energy is from the elements' crystals and molecules, whose runs had their own cutoff and k-meshes, with no correction. The electrons' responses are plain r²SCAN's. The spectrum is of independent electrons on a finer mesh, with the empty bands raised by HSE06's shift. Tauc's line is fitted where α is 30,000 to 200,000 per cm, and no gap is given where it ends well below the cells' lowest transitions. The index is at 633 nm, from ε∞ in a finite field, with that spectrum's dispersion.", "check_against_measurements": {"summary": "Against measurements on dense films and bulk glasses of oxides and oxynitrides, this method's mean error, and its root-mean-square error in a change, were: density 1% low and 5% (45 cases); Young's modulus 18% low and 21% (29 cases); index 1% high and 3% (34 cases); dielectric constant κ 3% low and 37% (76 cases); Tauc gap 13% low and 23% (31 cases, and 1 with no value). Over amorphous materials of all sorts, they were 1% high and 2% for 50 bond lengths, and 1% high and 13% for 53 coordination numbers. No formation energy or thermal conductivity was compared.", "properties": {"density": {"bar": "met", "least_change_taken_as_resolved": "12%"}, "Young's modulus": {"bar": "missed, with an error in a change of 21% (23% among films), against a bar of 11% and 64% for predicting no change", "least_change_taken_as_resolved": "26%"}, "refractive index": {"bar": "missed, with an error in a change of 4.1% among films, against a bar of 3.5% and 19% for predicting no change", "least_change_taken_as_resolved": "7%"}, "dielectric constant κ": {"bar": "missed, with an error in a change of 37% (45% among films), against a bar of 15% and 90% for predicting no change", "least_change_taken_as_resolved": "45%"}, "Tauc gap": {"bar": "missed, with an error in a change of 23%, against a bar of 9% and 39% for predicting no change", "least_change_taken_as_resolved": "26%"}, "mean bond length": {"bar": "missed, with an error in a change of 2.7% among films, against a bar of 2% and 22% for predicting no change", "least_change_taken_as_resolved": "4%"}, "mean coordination number": {"bar": "missed, with an error in a change of 13% (15% among films), against a bar of 10% and 69% for predicting no change", "least_change_taken_as_resolved": "17%"}}}, "atoms_in_the_cell": {"Mg": 12, "O": 62, "Si": 25}, "density_g_per_cm3": 2.615, "youngs_modulus_gpa": 75.514, "mean_coordination": 4.243, "mean_bond_length_angstrom": 1.77, "formation_energy_ev_per_atom": -2.952, "static_dielectric_constant": 5.917, "refractive_index": 1.556, "tauc_gap_ev": 6.158, "bulk_modulus_gpa": 34.322, "shear_modulus_gpa": 33.316, "electronic_dielectric_constant": 2.391, "hse06_gap_between_levels_at_gamma_ev": 5.537, "failures": [], "structure_from_the_learned_potential": {"cubic_cell_side_angstrom": 10.836, "positions_angstrom": {"Mg": [[3.583, 8.91, 5.452], [10.168, 2.668, 9.455], [1.419, 10.485, 7.709], [2.535, 3.147, 8.255], [9.779, 9.093, 8.618], [3.88, 10.238, 1.271], [5.215, 0.582, 4.62], [8.935, 6.995, 6.208], [6.345, 7.851, 4.079], [9.398, 6.138, 8.937], [2.44, 8.535, 10.107], [9.121, 8.225, 3.522]], "O": [[8.669, 4.498, 1.953], [7.873, 8.495, 5.551], [2.596, 1.146, 8.38], [9.392, 7.024, 1.782], [10.12, 10.567, 7.4], [3.342, 0.063, 5.157], [5.104, 0.147, 8.315], [4.609, 7.192, 4.768], [7.699, 0.22, 9.392], [0.772, 9.791, 9.574], [2.591, 2.602, 5.034], [1.154, 10.687, 1.299], [3.409, 8.392, 1.051], [7.245, 0.029, 6.895], [9.191, 4.229, 8.712], [4.289, 3.765, 8.265], [1.951, 9.022, 3.129], [7.261, 8.964, 2.784], [4.502, 1.937, 10.119], [6.014, 4.166, 10.284], [7.689, 3.572, 6.577], [1.405, 6.235, 6.346], [7.513, 0.133, 1.103], [2.522, 6.463, 2.614], [1.957, 7.228, 8.817], [9.968, 4.865, 6.235], [3.314, 4.086, 2.956], [1.005, 0.931, 6.148], [1.044, 3.76, 9.313], [9.968, 2.344, 7.37], [1.078, 4.632, 4.364], [1.392, 0.78, 3.567], [6.545, 2.287, 8.522], [9.384, 2.004, 2.505], [10.626, 3.387, 0.574], [5.56, 9.568, 5.331], [9.443, 1.285, 5.081], [5.616, 2.262, 5.4], [7.666, 6.499, 3.537], [4.499, 5.618, 1.0], [9.952, 0.748, 10.493], [3.476, 10.311, 10.232], [5.76, 6.713, 9.603], [1.99, 8.825, 6.746], [9.259, 7.749, 9.926], [7.029, 6.151, 0.921], [5.14, 6.277, 7.14], [7.746, 3.14, 4.11], [2.096, 4.724, 0.69], [6.327, 8.546, 7.723], [5.231, 10.736, 2.545], [9.918, 9.268, 0.741], [8.295, 2.461, 0.158], [10.227, 6.851, 4.677], [3.47, 4.915, 5.515], [10.435, 7.572, 7.536], [7.37, 0.606, 3.679], [0.994, 7.765, 0.847], [10.254, 9.797, 3.407], [7.789, 6.42, 7.738], [10.637, 5.875, 10.589], [6.02, 4.911, 5.08]], "Si": [[3.161, 5.21, 1.792], [5.796, 5.666, 0.013], [6.291, 6.934, 8.071], [0.821, 10.252, 2.903], [1.275, 7.476, 7.407], [4.797, 5.826, 5.624], [6.837, 10.45, 2.48], [6.659, 3.436, 5.31], [8.292, 0.835, 10.762], [8.118, 6.016, 2.104], [10.213, 0.993, 6.442], [2.131, 1.07, 4.956], [5.326, 3.12, 9.257], [2.624, 4.094, 4.434], [3.877, 0.675, 9.265], [0.278, 5.688, 5.31], [8.504, 1.751, 3.856], [6.621, 0.703, 8.24], [9.136, 3.81, 7.173], [0.101, 10.318, 0.121], [0.746, 4.571, 10.691], [2.196, 7.892, 1.96], [10.17, 7.571, 0.437], [9.221, 3.146, 1.364], [6.779, 9.365, 6.378]]}}, "structure_relaxed_by_dft": {"cubic_cell_side_angstrom": 10.804, "positions_angstrom": {"Mg": [[3.577, 8.872, 5.459], [10.157, 2.653, 9.415], [1.409, 10.451, 7.704], [2.522, 3.175, 8.169], [9.733, 9.044, 8.587], [3.877, 10.216, 1.25], [5.199, 0.563, 4.595], [8.912, 6.949, 6.175], [6.32, 7.821, 4.072], [9.374, 6.114, 8.912], [2.449, 8.495, 10.073], [9.09, 8.218, 3.535]], "O": [[8.675, 4.487, 1.958], [7.889, 8.483, 5.533], [2.566, 1.175, 8.352], [9.373, 7.011, 1.803], [10.067, 10.513, 7.377], [3.335, 0.041, 5.151], [5.069, 0.172, 8.251], [4.573, 7.166, 4.742], [7.652, 0.23, 9.347], [0.766, 9.746, 9.537], [2.582, 2.587, 5.056], [1.144, 10.673, 1.287], [3.404, 8.368, 1.056], [7.227, 0.066, 6.841], [9.159, 4.208, 8.692], [4.272, 3.797, 8.258], [1.918, 8.997, 3.123], [7.24, 8.915, 2.77], [4.503, 1.934, 10.093], [6.015, 4.166, 10.269], [7.671, 3.55, 6.539], [1.414, 6.201, 6.33], [7.477, 0.125, 1.086], [2.504, 6.439, 2.617], [1.973, 7.154, 8.814], [9.939, 4.849, 6.212], [3.319, 4.061, 2.955], [0.994, 0.899, 6.131], [1.042, 3.769, 9.253], [9.939, 2.326, 7.35], [1.074, 4.601, 4.344], [1.397, 0.795, 3.552], [6.526, 2.309, 8.484], [9.368, 1.983, 2.487], [10.603, 3.365, 0.551], [5.556, 9.516, 5.311], [9.411, 1.291, 5.063], [5.588, 2.239, 5.389], [7.66, 6.469, 3.574], [4.486, 5.611, 1.007], [9.913, 0.752, 10.443], [3.458, 10.283, 10.179], [5.76, 6.714, 9.59], [1.993, 8.789, 6.763], [9.206, 7.722, 9.902], [7.013, 6.139, 0.956], [5.121, 6.306, 7.118], [7.699, 3.123, 4.07], [2.092, 4.699, 0.691], [6.357, 8.551, 7.716], [5.208, 10.695, 2.541], [9.875, 9.249, 0.738], [8.254, 2.462, 0.157], [10.216, 6.842, 4.656], [3.454, 4.89, 5.523], [10.411, 7.517, 7.531], [7.35, 0.583, 3.667], [0.987, 7.747, 0.843], [10.202, 9.801, 3.4], [7.769, 6.393, 7.708], [10.598, 5.861, 10.566], [5.993, 4.897, 5.071]], "Si": [[3.151, 5.189, 1.794], [5.791, 5.665, 0.032], [6.285, 6.935, 8.056], [0.808, 10.24, 2.891], [1.285, 7.427, 7.407], [4.772, 5.813, 5.617], [6.813, 10.403, 2.463], [6.628, 3.418, 5.286], [8.249, 0.838, 10.716], [8.109, 5.997, 2.13], [10.173, 0.973, 6.421], [2.128, 1.056, 4.954], [5.312, 3.135, 9.236], [2.621, 4.069, 4.431], [3.854, 0.694, 9.223], [0.287, 5.667, 5.289], [8.476, 1.737, 3.832], [6.589, 0.727, 8.187], [9.107, 3.79, 7.151], [0.094, 10.291, 0.109], [0.75, 4.562, 10.643], [2.183, 7.869, 1.959], [10.131, 7.549, 0.442], [9.201, 3.132, 1.351], [6.786, 9.353, 6.351]]}}, "run_times": ["melt and quench on the learned potential PET-MAD-S 1.6, 6 runs (99 to 102 atoms): 3,602 to 6,885 s each on 4 vCPUs (AMD EPYC, Intel Xeon).", "r²SCAN+rVV10 relaxation in VASP, 6 runs (99 to 102 atoms): 209 to 410 s each on 16 vCPUs (AMD EPYC, Intel Xeon).", "r²SCAN response to a field in VASP, 4 runs (99 to 102 atoms): 480 to 950 s each on 16 vCPUs (Intel Xeon).", "r²SCAN+rVV10 force constants in VASP, 4 runs (99 to 102 atoms): 357 to 541 s each on 16 vCPUs (AMD EPYC, Intel Xeon).", "r²SCAN+rVV10 elastic constants in VASP, 6 runs (99 to 102 atoms): 591 to 962 s each on 16 vCPUs (AMD EPYC, Intel Xeon).", "HSE06 levels in VASP, 4 runs (99 to 102 atoms): 97 to 183 s each on 16 vCPUs (AMD EPYC, Intel Xeon).", "r²SCAN optical spectrum in VASP, 4 runs (99 to 102 atoms): 313 to 469 s each on 16 vCPUs (Intel Xeon).", "r²SCAN response to a field in VASP (again, by damped steps, as the Born charges had missed their sum rule) (102 atoms): 2,446 s on 16 vCPUs (AMD EPYC)."]}